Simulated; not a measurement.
{"formula": "Sr5Zn2Al", "space_group": "I4/mcm", "property": "magnetic moments under pressure", "method": {"name": "r²SCAN, from cells of slightly less and more volume with the shape and atoms relaxed, at 0 K", "program": "dft", "known_error": "In our tests of r²SCAN on three strongly magnetic metals, the net moment's fall with pressure was within 12% of the measured one in two of them, but three times too small in YFe₂, and in 29 crystals whose d ln m/d ln V was 1 or more, another meta-GGA found no magnetic order in half, and typically differed by a factor of two in the rest."}, "caution": "The crystal's structure or ground state is in some doubt; see the notes after the results.", "values": {"log_moment_slope_with_log_volume": 0.63, "hydrostatic_bulk_modulus_GPa": 23.7}, "structure": {"cell": {"a": 8.281, "c": 16.996}, "sites": [["Sr", "4c", 0, 0, 0], ["Sr", "16l", 0.1806, 0.6806, 0.1468], ["Zn", "8h", 0.3963, 0.8963, 0], ["Al", "4a", 0, 0, 0.25]], "relaxed_in": "r²SCAN", "starting_structure": "a calculated one from the Alexandria database"}, "ground_state": {"method": "r²SCAN", "program": "dft", "energy_above_hull_meV_per_atom": 12, "magnetic_order": "ferromagnetic", "kind_of_order_is_decided_in_this_method": false}, "notes_on_the_results": {"notes": ["With 2% less and more volume (steps of 0.02 in ln V), and the shape and atoms relaxed, in the same magnetic order, the pressure changes by +0.49 and −0.46 GPa, which is a bulk modulus of 23.7 GPa. Each 1% of volume changes a by 0.33% and c by 0.35%.", "The integral of the spin density's size, which is 0.10 μB per atom, changes by −1.07% when squeezed and by +1.43% when stretched, so d ln m/d ln V is 0.63. The net moment changes by +0.005 and −0.004 μB per formula unit.", "The remaining notes are on the crystal's structure and ground state.", "The magnetic order is undecided, since no order with opposed spins was tried. DFT often gives a metal weak moments that the real one lacks, so this one's may not be real."]}, "run_times": {"this_property": ["r²SCAN relaxation in a fixed cell, 7 runs (16 atoms, 147 k-points, spin-polarised): from 19 s (1 step) to 54 s (3 steps) on 16 vCPUs (AMD EPYC), summing to 4.4 min."]}}